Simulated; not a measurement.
{"formula": "C8H10Cl2O2Ru", "space_group": "P-1", "property": "band gap", "method": {"name": "HSE06, without phonons or spin–orbit coupling, but for the values that name the coupling", "program": "dft", "known_error": ""}, "notes": ["If this gap lies between the filled and the empty d levels of Ru, excitations within that shell can absorb light far below it.", "Coordinates of k are in the reciprocal axes of the conventional cell."], "structure": {"cell": {"a": 5.94, "b": 9.633, "c": 9.606, "alpha": 115.67, "beta": 108.65, "gamma": 93.11}, "sites": [["Ru", "2i", 0.1107, 0.2176, 0.1062], ["H", "2i", 0.0072, 0.4931, 0.3592], ["H", "2i", 0.1626, 0.8226, 0.3216], ["H", "2i", 0.1217, 0.5372, 0.1495], ["H", "2i", 0.1845, 0.0928, 0.4307], ["H", "2i", 0.2159, 0.3411, 0.7729], ["H", "2i", 0.2236, 0.1401, 0.7156], ["H", "2i", 0.3859, 0.774, 0.848], ["H", "2i", 0.4395, 0.41, 0.053], ["H", "2i", 0.4543, 0.2334, 0.5976], ["H", "2i", 0.5095, 0.1815, 0.3606], ["C", "2i", 0.1481, 0.442, 0.3197], ["C", "2i", 0.1513, 0.2197, 0.6678], ["C", "2i", 0.217, 0.469, 0.2039], ["C", "2i", 0.2634, 0.3457, 0.3853], ["C", "2i", 0.2554, 0.2088, 0.5413], ["C", "2i", 0.3959, 0.3981, 0.149], ["C", "2i", 0.4345, 0.2664, 0.3246], ["C", "2i", 0.4987, 0.2947, 0.2078], ["O", "2i", 0.1073, 0.8217, 0.4066], ["O", "2i", 0.1832, 0.327, 0.4919], ["Cl", "2i", 0.1468, 0.9814, 0.8835], ["Cl", "2i", 0.2517, 0.7868, 0.1044]], "relaxed_in": "r²SCAN+rVV10", "starting_structure": "a measured one from the Crystallography Open Database"}, "values": {"band_gap_eV": 3.59, "gap_type": "direct", "valence_top_at": "zone-boundary point k = (0, 0, 0.5)", "conduction_bottom_at": "zone-boundary point k = (0, 0, 0.5)", "least_direct_gap_eV": 3.59, "band_gap_with_spin_orbit_eV": 3.58}, "ground_state": {"method": "r²SCAN+rVV10", "program": "dft", "energy_above_hull_meV_per_atom": 176, "band_gap_eV": 2.36, "magnetic_order": "none"}, "notes_on_the_results": {"notes": ["The gap with spin–orbit coupling is HSE06's, less the 0.01 eV that the coupling takes from the gap in r²SCAN on this structure."]}, "run_times": {"this_property": ["HSE06 single point with band energies (46 atoms, 24 k-points, bands at 4 k-points): 67 s on 32 vCPUs (Intel Xeon).", "r²SCAN single point, 2 runs (46 atoms): 11 s (24 k-points) and 31 s (96 k-points) on 16 vCPUs (Intel Xeon).", "r²SCAN single point with band energies, 3 runs (46 atoms, 24 k-points): from 15 s (bands at 30 k-points) to 20 s (bands at 24 k-points) on 16 vCPUs, summing to 52 s.", "r²SCAN+SOC single point with band energies (46 atoms, 24 k-points, with a search for the band edges over many further k-points): 50 s on 16 vCPUs (Intel Xeon).", "Together these used 74 vCPU-minutes.", "Of these, the runs added for a study of the band edges with spin–orbit coupling (methods run: r²SCAN, r²SCAN+SOC) used 38 vCPU-minutes.", "A calculation may also rest on runs that weren't added for it."]}}